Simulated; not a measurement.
{"formula": "Co2HfIn", "space_group": "Fm-3m", "property": "altermagnetism and spin splitting", "method": {"name": "r²SCAN", "program": "dft", "known_error": "Its classing of a given order agreed with a second analysis for all 137 antiferromagnets in our tests, so it is as sure as the calculated order and structure."}, "notes": ["The values leave out spin–orbit coupling.", "The remaining notes are on the crystal's structure and ground state.", "r²SCAN can give a metal moments that are too large, or that the real one lacks, and can choose the wrong order."], "caution": "The crystal's structure or ground state is in some doubt; see the notes after the results.", "values": {"is_altermagnet": false, "largest_spin_moment_within_a_sphere_μB": 1.38}, "structure": {"cell": {"a": 6.25}, "sites": [["Co", "8c", 0.25, 0.25, 0.25], ["Hf", "4a", 0, 0, 0], ["In", "4b", 0.5, 0.5, 0.5]], "relaxed_in": "r²SCAN", "starting_structure": "a calculated one from the Materials Project"}, "ground_state": {"method": "r²SCAN", "program": "dft", "energy_above_hull_meV_per_atom": 0, "magnetic_order": "antiferromagnetic"}, "notes_on_the_results": {"notes": ["In the calculated order, spins are opposed in 1/3 of the Co–Co pairs at 3.12 Å and in 2/3 at 4.42 Å. The real crystal's pattern can be another.", "It isn't an altermagnet, since a translation takes one spin's atoms to the other's, which makes the two spins' bands the same at every k-point. None of the orders that were searched is one.", "The remaining notes are on the crystal's structure and ground state.", "In its magnetic order, a distortion strains the crystal by up to 2.0%, which is averaged out in the structure that is given."]}}